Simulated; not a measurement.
{"material": "amorphous SiO₂/largely crystalline HfO₂ with an oxide layer of 50% Nb and 50% Ti", "family": "dipole layers between amorphous silica and largely crystalline hafnia", "design": {"dopant": "Nb", "codopant": "Ti", "share": 50}, "added_cations_1e14_per_cm2": {"Nb": 3.63, "Ti": 3.63}, "method": "Learned potentials made this structure. NEP89 quenched the two films, and PET-MAD relaxed them, and then, with every mass set to 25 u, melted the middle of the stack at 5000 K, held it at 3200 K for 4.5 ps, cooled it to 1400 K in 9 ps and then to 100 K, and relaxed it. r²SCAN at 500 eV (PAW, Γ point, dipole correction) then relaxed it for up to 12 steps, towards 0.12 eV/Å. Atoms tagged 0 stayed where the potentials put them, and those tagged 2 moved as one body. The undoped stacks' and crystalline oxides' values were calculated beforehand in the DFT code, with the same PAW files. A threshold shift is the vacuum step of a blank, which is the same stack with a layer of HfO₂, less this stack's.", "check_against_measurements": "This method missed its check: for six elements, differences between mean shifts were 0.32 V off, where 0.25 was allowed and predicting no change gives 0.44. That supports a large change's direction, and not its size. The other quantities are unchecked. No measured shift was compared for Nb. Measured with Ti alone, in other stacks: about +0.25 V for 1 nm of its oxide (Maeng et al., Applied Physics Letters 96, 082905, 2010).", "limits": "There is no silicon channel, gate metal or fixed charge, and the layer was put at the interface by hand. The potentials have no explicit long-range electrostatics. PET-MAD's energies favour large dipoles more than r²SCAN's do, so it probably exaggerates differences between layers. The slab's free faces can set its gap. The melt's height is fixed by an assumed volume for each oxide, which the added thickness mostly repeats.", "note": "This is one small glass. Its step scatters from glass to glass by 0.6 to 1.2 V, depending on the layer, so only the mean of many is a prediction. A state's shares are as the DFT code divides it among the atoms, and another division would give other shares.", "zero_of_the_shifts": "The blank only adds HfO₂ to HfO₂, which should shift nothing, yet its vacuum step lies 0.26 ± 0.05 V from that of the stack with no layer, for an unknown cause. So the zero of these shifts is unsure by about that much, and those from the blank were mostly more negative than the measured ones. This layer's mean shift is negative from the blank and positive from the stack with no layer, so the calculation doesn't show which way it moves a threshold.", "threshold_shift_of_all_cells_V": {"mean": -0.101, "standard_error": 0.06, "cells": 127, "mean_from_the_stack_with_no_layer": 0.162}, "r2SCAN": {"vacuum_step_hafnia_less_silica_eV": -1.495, "slab_gap_eV": 2.85, "highest_filled_state_shares": {"Si": 0.0, "O": 0.95, "Hf": 0.04, "Nb": 0.0, "Ti": 0.0}, "lowest_empty_state_shares": {"Si": 0.0, "O": 0.19, "Hf": 0.02, "Nb": 0.08, "Ti": 0.71}, "threshold_shift_V": 0.091, "largest_force_left_eV_per_angstrom": 0.119, "dopants": {"Nb": {"effective_coordination_number": 4.98, "oxygen_bond_angstrom": 1.945, "share_of_its_oxygens_on_Si": 0.18, "share_of_its_oxygens_on_Hf": 0.41}, "Ti": {"effective_coordination_number": 5.19, "oxygen_bond_angstrom": 1.935, "share_of_its_oxygens_on_Si": 0.26, "share_of_its_oxygens_on_Hf": 0.42}}, "Si_O_Si_bridges": 44, "oxygens_on_one_Si": 8, "O_O_bonds": 0}, "structure_from_the_learned_potentials": {"cell_angstrom": [10.5, 10.5, 29.0], "elements": "Si O Si O O Si Si O Si O O O O Si O Si O O O O Si O Si O O Si Si Si O O O O Si O O Si O O O Si O O O Si O Si O O O O O O O Si Si O O O O O O O Si Si Si O Si O O Si O O O Hf O O O Hf Hf O Hf O O O O O O O O O O Hf O O O Hf O O O Hf O O O O O Hf O O O Hf O Hf O Hf Hf O Hf O O O O O Hf Hf O Hf Hf O O O Hf O Hf Hf O O Hf O O O Hf O Hf Hf Nb O O O O O Ti Nb O O O O O O Ti O O Ti O O O O Ti O Nb Nb", "tags": "00001100011011111111101000011110101011010100110101001100111000000000110012211121221212212221111111212211222122122122121112221111221221122122211111111111111111111111111111", "positions_angstrom": [[4.75, 7.036, 8.53], [2.42, 5.132, 5.784], [0.911, 1.338, 6.049], [9.968, 1.146, 5.28], [8.154, 0.511, 12.432], [7.423, 5.738, 9.238], [4.015, 5.354, 6.162], [6.361, 6.863, 8.74], [9.177, 10.267, 5.713], [10.183, 8.341, 9.543], [5.835, 10.458, 11.774], [8.077, 5.046, 7.882], [1.994, 4.059, 12.628], [3.382, 0.998, 10.41], [1.872, 9.682, 13.819], [9.084, 7.944, 10.648], [2.858, 4.574, 10.236], [7.914, 9.059, 10.649], [4.424, 0.984, 9.187], [2.19, 8.672, 9.255], [1.538, 4.606, 9.31], [4.184, 5.686, 7.77], [3.075, 8.489, 10.597], [8.884, 2.545, 7.995], [4.571, 6.675, 5.374], [6.017, 2.934, 6.137], [1.333, 4.062, 6.378], [7.312, 0.004, 11.069], [9.856, 7.893, 12.098], [7.356, 4.658, 12.815], [3.392, 10.006, 11.086], [9.097, 10.41, 7.353], [0.758, 3.137, 13.198], [2.568, 8.235, 5.393], [3.597, 2.271, 11.405], [8.727, 3.839, 7.021], [1.867, 1.282, 9.94], [7.04, 0.869, 9.664], [7.56, 3.459, 5.932], [8.178, 3.861, 13.989], [10.188, 4.301, 6.384], [6.668, 4.676, 10.22], [1.618, 2.688, 5.543], [0.97, 7.788, 8.746], [1.114, 6.166, 9.041], [0.53, 2.011, 10.469], [4.386, 8.223, 7.47], [0.422, 1.994, 12.083], [6.209, 0.022, 7.388], [9.842, 1.072, 9.848], [0.701, 8.116, 7.211], [10.209, 9.089, 5.192], [0.441, 3.598, 10.026], [3.298, 3.864, 11.63], [6.171, 10.5, 5.758], [0.667, 1.459, 7.648], [8.505, 6.5, 10.183], [4.697, 4.572, 12.075], [4.233, 7.481, 10.027], [5.818, 1.536, 5.297], [7.659, 10.104, 5.183], [1.819, 3.884, 7.899], [4.148, 8.184, 5.847], [5.887, 1.155, 8.498], [1.2, 8.951, 5.907], [4.926, 4.071, 5.744], [9.696, 1.158, 8.239], [5.078, 9.391, 5.257], [7.553, 2.338, 14.171], [6.258, 4.155, 11.709], [1.77, 10.483, 5.918], [5.759, 2.565, 7.707], [6.668, 7.667, 20.108], [4.36, 2.463, 23.393], [0.359, 9.467, 21.805], [6.801, 4.292, 20.116], [0.61, 4.273, 16.05], [5.472, 9.291, 19.642], [7.025, 7.713, 22.29], [1.484, 2.322, 14.437], [4.362, 5.962, 23.392], [3.216, 0.714, 23.815], [9.815, 10.007, 17.876], [5.658, 7.712, 23.762], [9.304, 2.505, 18.01], [0.361, 5.965, 21.804], [5.61, 9.466, 21.806], [9.475, 0.732, 19.946], [0.406, 4.213, 23.759], [8.135, 2.463, 22.001], [8.138, 5.964, 21.999], [2.843, 4.239, 18.658], [4.637, 8.556, 17.775], [7.902, 8.085, 17.206], [9.35, 5.626, 17.721], [5.452, 5.994, 19.681], [1.364, 2.646, 18.148], [1.512, 0.903, 20.1], [8.466, 4.214, 23.812], [0.029, 6.101, 19.683], [5.607, 2.465, 21.806], [3.218, 7.714, 23.814], [4.327, 10.248, 15.837], [1.528, 7.607, 20.13], [0.356, 2.462, 21.802], [9.611, 2.462, 23.389], [3.215, 4.214, 23.817], [2.225, 7.79, 11.812], [5.657, 4.212, 23.762], [9.614, 9.463, 23.393], [6.802, 0.697, 20.152], [9.61, 5.962, 23.39], [0.409, 0.715, 23.762], [8.042, 4.122, 18.503], [1.774, 4.214, 22.289], [2.888, 9.464, 22.002], [2.651, 0.902, 18.411], [5.61, 5.963, 21.805], [4.384, 1.527, 13.82], [6.809, 2.471, 18.232], [1.517, 4.226, 20.175], [8.468, 0.716, 23.817], [4.362, 9.464, 23.391], [7.024, 0.714, 22.291], [1.43, 5.927, 18.085], [0.224, 9.429, 19.669], [2.854, 0.643, 14.694], [3.966, 5.863, 18.176], [2.885, 2.464, 22.004], [2.888, 5.963, 22.002], [5.368, 2.349, 19.669], [5.658, 0.715, 23.764], [1.774, 0.713, 22.287], [2.898, 7.636, 18.49], [4.299, 4.181, 20.038], [8.136, 9.464, 22.008], [1.776, 7.714, 22.288], [4.258, 0.543, 19.633], [8.467, 7.711, 23.816], [0.408, 7.715, 23.76], [7.024, 4.214, 22.288], [6.557, 10.366, 14.452], [8.103, 0.79, 18.399], [0.061, 2.499, 19.747], [7.424, 6.452, 16.275], [6.283, 2.558, 11.802], [0.578, 7.924, 16.797], [9.458, 4.274, 19.941], [1.91, 0.961, 16.45], [9.189, 6.897, 15.493], [5.996, 1.248, 13.065], [5.958, 9.472, 16.234], [9.81, 3.823, 13.602], [6.684, 5.621, 17.858], [4.135, 7.67, 20.054], [3.916, 2.564, 18.146], [6.109, 7.576, 15.518], [1.984, 9.479, 18.471], [8.393, 0.534, 14.422], [9.659, 9.484, 14.56], [9.698, 1.612, 15.439], [0.19, 6.001, 16.421], [9.575, 7.807, 19.66], [7.958, 10.45, 16.28], [1.064, 6.851, 14.401], [7.802, 4.721, 15.359], [0.552, 2.386, 16.22], [6.395, 10.152, 17.998], [9.487, 8.833, 16.354], [0.925, 8.144, 13.199]]}, "structure_after_r2SCAN": {"cell_angstrom": [10.5, 10.5, 29.0], "elements": "Si O Si O O Si Si O Si O O O O Si O Si O O O O Si O Si O O Si Si Si O O O O Si O O Si O O O Si O O O Si O Si O O O O O O O Si Si O O O O O O O Si Si Si O Si O O Si O O O Hf O O O Hf Hf O Hf O O O O O O O O O O Hf O O O Hf O O O Hf O O O O O Hf O O O Hf O Hf O Hf Hf O Hf O O O O O Hf Hf O Hf Hf O O O Hf O Hf Hf O O Hf O O O Hf O Hf Hf Nb O O O O O Ti Nb O O O O O O Ti O O Ti O O O O Ti O Nb Nb", "tags": "00001100011011111111101000011110101011010100110101001100111000000000110012211121221212212221111111212211222122122122121112221111221221122122211111111111111111111111111111", "positions_angstrom": [[4.75, 7.036, 8.53], [2.42, 5.132, 5.784], [0.911, 1.338, 6.049], [9.968, 1.146, 5.28], [8.307, 0.494, 12.278], [7.435, 5.747, 9.218], [4.015, 5.354, 6.162], [6.361, 6.863, 8.74], [9.177, 10.267, 5.713], [10.187, 8.364, 9.517], [5.919, 10.464, 11.747], [8.077, 5.046, 7.882], [2.073, 4.118, 12.541], [3.401, 1.005, 10.391], [2.011, 9.631, 13.676], [9.1, 7.928, 10.612], [2.944, 4.571, 10.17], [7.911, 9.018, 10.599], [4.44, 0.964, 9.177], [2.192, 8.697, 9.224], [1.579, 4.619, 9.306], [4.184, 5.686, 7.77], [3.079, 8.51, 10.559], [8.884, 2.545, 7.995], [4.571, 6.675, 5.374], [6.017, 2.934, 6.137], [1.333, 4.062, 6.378], [7.368, -0.011, 10.994], [9.891, 7.841, 12.042], [7.438, 4.66, 12.802], [3.417, 10.015, 11.074], [9.097, 10.41, 7.353], [0.893, 3.142, 13.114], [2.568, 8.235, 5.393], [3.644, 2.276, 11.382], [8.727, 3.839, 7.021], [1.902, 1.296, 9.893], [7.076, 0.87, 9.617], [7.56, 3.459, 5.932], [8.336, 3.83, 13.898], [10.188, 4.301, 6.384], [6.7, 4.685, 10.2], [1.618, 2.688, 5.543], [0.97, 7.788, 8.746], [1.138, 6.176, 9.059], [0.57, 2.02, 10.433], [4.386, 8.223, 7.47], [0.524, 1.972, 12.045], [6.209, 0.022, 7.388], [9.868, 1.085, 9.844], [0.701, 8.116, 7.211], [10.209, 9.089, 5.192], [0.488, 3.617, 10.036], [3.383, 3.884, 11.573], [6.171, 10.5, 5.758], [0.667, 1.459, 7.648], [8.537, 6.484, 10.149], [4.78, 4.567, 12.054], [4.232, 7.488, 10.018], [5.818, 1.536, 5.297], [7.659, 10.104, 5.183], [1.819, 3.884, 7.899], [4.148, 8.184, 5.847], [5.887, 1.155, 8.498], [1.2, 8.951, 5.907], [4.926, 4.071, 5.744], [9.696, 1.158, 8.239], [5.078, 9.391, 5.257], [7.719, 2.312, 14.05], [6.339, 4.156, 11.685], [1.77, 10.483, 5.918], [5.759, 2.565, 7.707], [7.009, 7.669, 19.785], [4.712, 2.459, 23.062], [0.712, 9.463, 21.473], [7.155, 4.268, 19.771], [0.843, 4.224, 15.834], [5.813, 9.285, 19.338], [7.378, 7.709, 21.959], [1.712, 2.328, 14.29], [4.714, 5.958, 23.061], [3.569, 0.71, 23.484], [10.101, 9.972, 17.603], [6.011, 7.708, 23.431], [9.69, 2.471, 17.607], [0.714, 5.961, 21.473], [5.962, 9.462, 21.475], [9.811, 0.755, 19.62], [0.759, 4.209, 23.428], [8.488, 2.459, 21.67], [8.49, 5.959, 21.668], [3.198, 4.224, 18.333], [4.999, 8.494, 17.468], [8.073, 8.069, 16.968], [9.679, 5.666, 17.46], [5.791, 5.992, 19.367], [1.726, 2.647, 17.87], [1.858, 0.887, 19.785], [8.818, 4.209, 23.481], [0.366, 6.068, 19.34], [5.959, 2.46, 21.475], [3.57, 7.71, 23.483], [4.476, 10.182, 15.637], [1.868, 7.58, 19.794], [0.709, 2.458, 21.47], [9.963, 2.458, 23.058], [3.567, 4.21, 23.486], [2.205, 7.787, 11.732], [6.009, 4.208, 23.431], [9.966, 9.458, 23.062], [7.154, 0.686, 19.82], [9.963, 5.958, 23.058], [0.762, 0.71, 23.43], [8.383, 4.128, 18.124], [2.127, 4.209, 21.957], [3.24, 9.46, 21.671], [2.998, 0.883, 18.12], [5.962, 5.959, 21.474], [4.542, 1.606, 13.779], [7.178, 2.463, 17.897], [1.864, 4.247, 19.848], [8.82, 0.711, 23.486], [4.714, 9.46, 23.06], [7.377, 0.709, 21.96], [1.783, 5.906, 17.729], [0.568, 9.396, 19.343], [3.009, 0.599, 14.513], [4.306, 5.857, 17.873], [3.237, 2.46, 21.672], [3.241, 5.958, 21.671], [5.726, 2.349, 19.332], [6.01, 0.711, 23.432], [2.126, 0.709, 21.956], [3.219, 7.609, 18.188], [4.644, 4.164, 19.712], [8.489, 9.46, 21.677], [2.128, 7.709, 21.957], [4.606, 0.534, 19.334], [8.82, 7.706, 23.485], [0.761, 7.711, 23.429], [7.376, 4.209, 21.957], [6.72, 10.412, 14.326], [8.43, 0.774, 18.072], [0.399, 2.488, 19.436], [7.638, 6.461, 15.992], [6.403, 2.565, 11.726], [0.792, 7.912, 16.593], [9.79, 4.232, 19.583], [2.071, 0.9, 16.24], [9.378, 6.879, 15.233], [6.113, 1.276, 13.017], [6.152, 9.42, 15.986], [9.945, 3.844, 13.483], [6.981, 5.631, 17.598], [4.469, 7.676, 19.74], [4.272, 2.54, 17.82], [6.35, 7.559, 15.185], [2.343, 9.462, 18.157], [8.639, 0.543, 14.202], [9.925, 9.371, 14.302], [9.954, 1.545, 15.092], [0.51, 6.003, 16.102], [9.921, 7.787, 19.381], [8.302, 10.372, 16.01], [1.225, 6.767, 14.284], [8.065, 4.606, 15.328], [0.747, 2.362, 16.056], [6.653, 10.216, 17.672], [9.69, 8.782, 16.113], [0.952, 8.139, 13.14]]}, "run_times": ["melt and quench of 2 cells with the learned potential PET-MAD, 64 runs (170 atoms): 3,146 to 6,176 s each on 4 vCPUs (AMD EPYC, Intel Xeon).", "r²SCAN relaxation, 128 runs (170 atoms): 121 to 944 s each on 16 vCPUs (AMD EPYC, Intel Xeon).", "HSE06 single point, 4 runs (170 atoms): 525 to 1,645 s each on 16 vCPUs (AMD EPYC, Intel Xeon)."]}